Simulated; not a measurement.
{"formula": "Ba3Np2N6", "space_group": "I4/mmm", "property": "electric field gradients and quadrupole couplings", "method": {"name": "r²SCAN", "program": "dft", "known_error": "In our tests on 74 crystals, none a known magnet or with a U, 83 quadrupole couplings lay typically 10% from the measured ones, but small ones can be far off, and in four salts with nearly degenerate d orbitals Fe's Mössbauer splittings were mostly 1.6 to 3 times too large."}, "notes": ["The gradients are for atoms at rest. Vzz is the tensor's principal value of largest size. A coupling is the size of eQVzz/h, for the isotope's tabulated quadrupole moment Q (Stone, IAEA, INDC(NDS)-0833, 2021). A site's number counts its element's sites in the structure's order.", "Spin–orbit coupling is left out, which can move the gradients at and beside Np. In our tests it moved some heavy elements' by next to nothing, and Bi's in Bi₂Se₃ by over half.", "The remaining notes are on the crystal's structure and ground state.", "A partly filled 5f shell has several states in r²SCAN, and a calculation can end in one that is up to 0.1 eV per atom above the lowest, with another gap and another ranking of the magnetic orders. In our tests, r²SCAN's volumes for metals with moments on uranium, plutonium or americium ran from 6% too small to 15% too large.", "The ground state's moments on neptunium are the spins alone, without the orbital moments that spin–orbit coupling brings. The real moments on neptunium, and their order, may be quite different, and in many such metals they vanish.", "DFT can miss strong correlation in the 5f bands of neptunium, so the real states at the Fermi level may be quite different.", "r²SCAN can give a metal moments that are too large, or that the real one lacks, and can choose the wrong order."], "caution": "Some of these results are doubtful; see the notes after them.", "structure": {"cell": {"a": 4.309, "c": 22.146}, "sites": [["Ba", "2a", 0, 0, 0], ["Ba", "4e", 0, 0, 0.1862], ["Np", "4e", 0, 0, 0.403], ["N", "4e", 0, 0, 0.3136], ["N", "8g", 0, 0.5, 0.0896]], "relaxed_in": "r²SCAN", "starting_structure": "a calculated one from the Alexandria database"}, "values": {"sites": {"Ba1": {"Vzz_1e21_V_per_m2": -17.2, "asymmetry": 0.26, "isotope": "137Ba", "quadrupole_coupling_size_MHz": 98.3, "highest_NQR_line_MHz": 49.7}, "Ba2": {"Vzz_1e21_V_per_m2": -4.86, "asymmetry": 0.1, "isotope": "137Ba", "quadrupole_coupling_size_MHz": 27.7, "highest_NQR_line_MHz": 13.9}, "Np": {"Vzz_1e21_V_per_m2": null}, "N1": {"Vzz_1e21_V_per_m2": -2.12, "asymmetry": 0.01, "Vzz_axis": "along c (towards a neighbouring Np)", "isotope": "14N", "quadrupole_coupling_size_MHz": 1.05, "highest_NQR_line_MHz": 0.789}, "N2": {"Vzz_1e21_V_per_m2": 0.75, "asymmetry": 0.15, "Vzz_axis": "at 79° to its shortest bond (to Np)", "isotope": "14N", "quadrupole_coupling_size_MHz": 0.373, "highest_NQR_line_MHz": 0.294}}}, "ground_state": {"method": "r²SCAN", "program": "dft", "energy_above_hull_meV_per_atom": 65, "magnetic_order": "ferrimagnetic"}, "notes_on_the_results": {"notes": ["In 10²¹ V/m², Vzz comes out as +107 (asymmetry 0.00) at Np. That isn't given as a value, since the f shell may be partly filled, and this calculation can't be relied on for which of its orbitals are filled.", "At N2, a coarser mesh of k-points changes the gradient by 6%.", "At Ba1 and Ba2, a coarser mesh of k-points may change the gradient by up to a quarter, or by 0.04 × 10²¹ V/m² where it is small.", "The gradients are those of the magnetic state, whose order, uneven filling of the orbitals or slight distortion can give a site a gradient or an asymmetry that the structure's symmetry forbids. Where it makes a site's atoms differ, the largest is given. Vzz runs from −2.12 to −1.67 at N1, from −4.86 to −3.90 at Ba2 and from +90 to +107 at Np. An NQR line leaves out the hyperfine field of that order, which would split it.", "The remaining notes are on the crystal's structure and ground state.", "In its magnetic order, a distortion shifts atoms by up to 0.02 Å, which is averaged out in the structure that is given."]}, "run_times": {"this_property": ["r²SCAN single point with electric field gradients, 3 runs (22 atoms, spin-polarised): from 2.2 min (224 k-points) to 4.2 min (512 k-points) on 16 vCPUs (Intel Xeon), summing to 8.9 min.", "r²SCAN single point (22 atoms, 256 k-points, spin-polarised): 3.5 min on 16 vCPUs (Intel Xeon).", "Together these used 3.3 vCPU-hours."]}}